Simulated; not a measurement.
{"step": "SiH4* → SiH3* + H*", "covered_by": "acac*, 3 in the cell, or 1.8 a nm²", "abbreviations": {"acac": "acetylacetonate, C5H7O2"}, "face": "Ru(10-15)", "about": "Part of a network of reactions for the thermal atomic layer deposition of Ru on itself. The slab was cut from the crystal at rev-vdW-DF2's lattice (a = 2.711, c = 4.276 Å), and is 7.2 Å thick, with its lowest 50% of atoms held. It has narrow (0001) terraces, between steps of both close-packed sorts. In rev-vdW-DF2's tests of this slab with Cl, CO and an adatom, a finer k-mesh than the energies' moved an energy of adsorption by up to 0.01 eV (0.6%), a wider cell (where the site was the same) by 0.01 eV (0.6%), and more held layers by 0.13 eV (7.0%), where the percentages are of those energies' mean size.", "method": "Plane-wave PAW DFT in our DFT code. rev-vdW-DF2 made the structures and vibrations, from starts that learned potentials proposed, and r²SCAN+rVV10, optB88-vdW and RPBE are single points on those structures. optB88-vdW is close kin to rev-vdW-DF2, so their agreement shows little. RPBE has no dispersion, so it binds large fragments too weakly, to the slab and to each other. A star marks what is adsorbed. Energies are electronic, with no zero-point energy unless they say so. PET-MAD ran with D3 dispersion. The slab is Ru100, with its lowest 50 atoms held, in a cell of 1.69 nm² by 25 Å, with a dipole correction. Its k-mesh is 2×2 shifted for structures and 2×2 shifted for energies, which are extrapolated from a Gaussian smearing of 0.2 eV. Each energy had a search for lower electronic states. rev-vdW-DF2's also tested for a magnet, and the other methods have spin only where it found one. In a bond or a structure the slab's atoms are marked (s) and the layer's (l), and z is from the slab's highest atom under the layer alone. Atoms count as bonded within 1.22 times the sum of their covalent radii plus 0.1 Å, and hollows of different stacking aren't told apart. Wavenumbers are with the slab held still, so by the reduced mass the stretch of a bond to one of its atoms is too low, by up to about half where that atom is much the lighter. The layer is held still too, so the stretch of a heavy atom's bond to one of its light atoms can be several times too low. The layer's copies are spectators, and whatever the equation names is added to them. Every structure has that same count, which stay whole on the slab but are arranged anew, and its energy is taken against the layer alone, as its own search arranged it, which needn't be the lowest way. What is added can squeeze the spectators into the rest of a small cell, which can cost more than on a wide face at this coverage. Only a metal atom that is added, bare or in a complex, may bond to spectators, and not if one of its ligands is their like. Any other bond to one counts as another species, and so as another step. Whether such a layer would form, or last at a process's temperature, isn't tested here. Each reactant and product is at its lowest found, in a cell of its own with the whole layer. But SiH4* was sought by landing the free molecule, so a lower form may lie behind a barrier. A path may pass through such a form, and the values still count from the given one.", "the_layer_alone_in_rev-vdW-DF2": {"copies_by_their_bonds": {"C to 1 Ru (×2); O to 1 Ru; O to 2 Ru": 1, "O to 2 Ru (×2)": 1, "C to 1 Ru (×2); O to 1 Ru (×2)": 1}}, "search": "The learned potential PET-MAD began 18 scans and 40 guesses with the bonds half made, tried tops in 64 further arrangements of the spectators, and refined the lowest. DFT tried 3 of its lowest paths, and a lower one may exist. Moves between sites, of the spectators too, are taken to be faster than the step.", "known_errors": ["Against 15 barriers of small molecules on Ru, Rh, Ir and NiAl, derived from measurements (three are those of functionals that match molecular beams, one of them RPBE), the mean absolute error was 0.41 eV (46% of the mean size) in rev-vdW-DF2, 0.50 (55%) in r²SCAN+rVV10, 0.35 (39%) in optB88-vdW and 0.16 (18%) in RPBE. On average rev-vdW-DF2 put the 7 from the gas 0.56 eV (77%) too low, the 5 splittings on the surface 0.29 eV (31%) too low and the 3 recombinations 0.28 eV (22%) too high. In rev-vdW-DF2, 29 differences between them of over 0.2 eV (0.87 on average) were 58% off, and 86% had the right sign. So rev-vdW-DF2 missed our pass mark (0.2 eV and 25%, with differences under 50% off and 85% right in sign). RPBE met it. Trends between faces are barely tested. No measured case had a halogen, a precursor or a large ligand, or was on Mo or a silicide.", "That check is of clean faces. Among spectators only two values were checked, water's binding among O on Ru and CO's barrier to burning among O on Rh (with 0.44 of a layer, against the measured 0.5), and the mean absolute error was 0.18 eV (20% of the mean size) in rev-vdW-DF2, 0.33 (37%) in r²SCAN+rVV10, 0.18 (21%) in optB88-vdW and 0.27 (30%) in RPBE. These are too few for a pass.", "A lower arrangement may exist. A fragment that is no step's reactant has seldom had such a start.", "Of 161 random states and tops on covered faces, a search twice as long from another seed found one lower by over 0.1 eV for 29 (18%), by 1.12 eV at most, and only a higher one for 25. It found one for 1 of the 2 that had none.", "In 14 random cases with no spin in the narrower cells, VASP's r²SCAN+rVV10 gave the saddles' heights over their two ends within 0.008 eV of this program's on average (1.0% of their mean size), and 0.04 eV at worst."], "outcome": "The top is a saddle that was converged on DFT's forces, with a negative curvature along its mode. DFT relaxations from its two sides gave the structures before and after it. Those could stop at 0.05 eV/Å, so either may be a shelf and no true minimum.", "top_above_the_reactants_eV": {"covered": {"rev-vdW-DF2": 0.0, "r²SCAN+rVV10": 0.01, "optB88-vdW": 0.0, "RPBE": 0.0, "range": "0.01 eV, of values near zero (0.01 eV without RPBE)"}}, "top_above_the_free_molecule_eV": {"covered": {"rev-vdW-DF2": -3.14, "r²SCAN+rVV10": -3.66, "optB88-vdW": -2.8, "RPBE": -2.03, "range": "1.63 eV, 56% of their mean size (0.86 eV without RPBE)", "signs": "agree"}}, "top_above_the_products_eV": {"covered": {"rev-vdW-DF2": 0.3, "r²SCAN+rVV10": 0.3, "optB88-vdW": 0.28, "RPBE": 0.21, "range": "0.09 eV, 33% of their mean size (0.02 eV without RPBE)"}}, "reaction_energy_eV": {"covered": {"rev-vdW-DF2": -0.3, "r²SCAN+rVV10": -0.29, "optB88-vdW": -0.28, "RPBE": -0.21, "range": "0.09 eV, 33% of their mean size (0.02 eV without RPBE)", "signs": "agree"}}, "entrance": "PET-MAD pressed the molecule through the layer onto the slab and lifted it off in several ways, and DFT relaxed only the highest point of the lowest one or two, with the height of its centre held and springs that keep its bonds from stretching far, which can raise it. A point whose layer then moved by over 0.8 Å is passed over, so the easiest way in may be lower. It lay 5.5 Å from the slab, and at -0.11 eV against the free molecule in rev-vdW-DF2. So no clear barrier over the gas was seen, but the potential may hide one further in.", "rates": {"about": "By transition-state theory, at kT/h over the highest in free energy of the top and the two sides, with no tunnelling, diffusion or count of equivalent paths. Where two fragments meet, a constant is per site, and is to be multiplied by both coverages. The adsorbate's atoms vibrate harmonically on a rigid slab, with imaginary modes and those under 50 cm⁻¹ raised to that, which understates the entropy of what is loosely bound. They leave out the layer's own vibrations and the entropy of its arrangements.", "°C": [200, 300, 400], "forward": {"rev-vdW-DF2_zero_point_change_to_the_top_eV": -0.02, "rev-vdW-DF2_prefactor_over_the_top_at_300_°C_per_s": "5.5e+12", "log10_rate_constant_per_s": {"rev-vdW-DF2": [12.9, 12.9, 12.9], "r²SCAN+rVV10": [12.8, 12.8, 12.8], "optB88-vdW": [12.9, 12.9, 12.9], "RPBE": [12.9, 12.9, 12.9], "range": [0.1, 0.1, 0.1], "range_without_RPBE": [0.1, 0.1, 0.1]}}, "backward": {"rev-vdW-DF2_zero_point_change_to_the_top_eV": -0.04, "rev-vdW-DF2_prefactor_over_the_top_at_300_°C_per_s": "1.7e+13", "log10_rate_constant_per_s": {"rev-vdW-DF2": [10.3, 10.9, 11.3], "r²SCAN+rVV10": [10.4, 11.0, 11.4], "optB88-vdW": [10.5, 11.1, 11.5], "RPBE": [11.3, 11.7, 12.0], "range": [1.0, 0.8, 0.7], "range_without_RPBE": [0.2, 0.2, 0.2]}}, "from_the_gas": {"about": "Of an ideal gas that is trapped at every collision, and then either leaves or takes this step, on 15 sites a nm². It assumes a free way to where the path begins, which may be a ready hole in the layer, so the real chance may be orders of magnitude lower.", "collisions_per_site_and_s_at_10_Pa": [14000.0, 13000.0, 12000.0], "log10_chance_per_collision_if_the_way_in_is_free": {"rev-vdW-DF2": [0.0, 0.0, 0.0], "r²SCAN+rVV10": [0.0, 0.0, 0.0], "optB88-vdW": [0.0, 0.0, 0.0], "RPBE": [0.0, 0.0, 0.0], "range": [0.0, 0.0, 0.0], "range_without_RPBE": [0.0, 0.0, 0.0]}}}, "in_rev-vdW-DF2": {"apart": {"SiH4*": "Si to 3 Ru; H to 1 Ru (×3)", "H*": "H to 3 Ru", "SiH3*": "Si to 3 Ru; H to 1 Ru (×2)"}, "along_the_path": {"before": {"eV_against_the_top_on_the_structures_mesh": 0.0, "parting_Si1–H4_Å": 1.86, "bonded": "Si to 3 Ru; H to 1 Ru (×3)"}, "top": {"eV_against_the_top_on_the_structures_mesh": 0.0, "parting_Si1–H4_Å": 2.0, "bonded": "Si to 3 Ru; H to 1 Ru (×3)"}, "after": {"eV_against_the_top_on_the_structures_mesh": -0.23, "parting_Si1–H4_Å": 3.11, "bonded": "Si to 3 Ru; H to 1 Ru (×2); H to 3 Ru"}}, "at_the_top": {"bonds_to_the_slab_Å": {"Si1–Ru(s)": [2.35, 2.38, 2.38], "H2–Ru(s)": [1.7], "H4–Ru(s)": [1.67], "H5–Ru(s)": [1.71]}, "own_bonds_Å": {"Si1–H2": 1.83, "Si1–H3": 1.49, "Si1–H5": 1.82}, "bader_charge_e": 0.13, "bader_charges_e": {"Si1": 1.6, "H2": -0.32, "H3": -0.63, "H4": -0.18, "H5": -0.34}, "work_function_eV": {"the_layer_alone": 4.04, "with_it": 4.29}, "wavenumbers_cm-1": "177i 171 240 287 338 394 404 542 618 735 782 1659 1679 1796 2154", "to_the_nearest_spectators_Å": ["H4–O(l) 2.87", "H2–O(l) 2.91", "Si1–H(l) 4.10"], "structure_Å": "Si1 0.00 0.00 1.34; H2 -1.46 1.08 1.51; H3 0.48 0.27 2.73; H4 1.64 0.86 0.58; H5 0.11 -1.80 1.54; Ru(s) 0.83 0.43 -0.81; Ru(s) -1.81 0.59 -0.08; Ru(s) -0.47 -1.86 -0.07; O(l) 4.36 0.64 1.45; O(l) -3.05 3.50 1.87; H(l) 0.52 4.06 1.40"}}, "notes": ["On the clean face's lowest proposed path DFT found no saddle, as it only falls towards the products, so there is no top to compare.", "Some of the clean face's values are from a cell of another width."], "doubts": ["Some of these results are doubtful; see the notes after them."], "notes_on_the_results": {"doubts": ["In rev-vdW-DF2 2 of 5 starts of SiH4* didn't stay as they were. The lowest of those became SiH3* + H*, 0.24 eV above the given state, which may be short-lived.", "On PET-MAD 21 of 56 starts of SiH4* broke up, so it may split where it reaches the slab, as most of those starts put it in a ready hole in the layer. Its state is only the lowest that stayed whole."]}, "run_times": ["a search for a fragment's layers with the learned potential PET-MAD (240 atoms): 7,437 s on 16 vCPUs (AMD EPYC).", "anneals by molecular dynamics, and relaxations with a learned potential, and not DFT (142 atoms): 126 s on one shared H100.", "relaxations with a learned potential, and not DFT (142 atoms): 3 s on one shared H100.", "rev-vdW-DF2 relaxation of a slab in our DFT code, 4 runs (142 atoms): 330 to 714 s each on 16 vCPUs (AMD EPYC).", "rev-vdW-DF2 single point on a slab in our DFT code, with a search for lower electronic states, 4 runs (142 to 147 atoms): 78 to 2,410 s each on 16 vCPUs (AMD EPYC, Intel Xeon).", "a search for a fragment's poses with the learned potential PET-MAD (105 atoms): 456 s on 16 vCPUs (AMD EPYC).", "a search for a step's saddles with the learned potential PET-MAD, 2 runs (105 to 147 atoms): 1,191 to 1,361 s each on 16 vCPUs (Intel Xeon).", "a search for a fragment's poses among spectators with the learned potential PET-MAD (147 atoms): 1,342 s on 16 vCPUs (AMD EPYC).", "rev-vdW-DF2 search for a saddle and its ends in our DFT code, with the learned potential PET-MAD choosing the steps (147 atoms): 2,811 s on 16 vCPUs (Intel Xeon).", "r²SCAN+rVV10 single point on a slab in our DFT code, with a search for lower electronic states, 2 runs (142 to 147 atoms): 679 to 1,121 s each on 16 vCPUs (Intel Xeon).", "optB88-vdW single point on a slab in our DFT code, with a search for lower electronic states, 2 runs (142 to 147 atoms): 80 to 242 s each on 16 vCPUs (AMD EPYC, Intel Xeon).", "RPBE single point on a slab in our DFT code, with a search for lower electronic states, 2 runs (142 to 147 atoms): 64 to 147 s each on 16 vCPUs (AMD EPYC, Intel Xeon).", "rev-vdW-DF2 force constants of an adsorbate by finite differences in our DFT code (147 atoms): 1,108 s on 16 vCPUs (AMD EPYC)."]}